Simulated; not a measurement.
{"property": "XPS core-level shifts at a defect", "host": "monoclinic HfO₂", "formula": "HfO2", "space_group": "P2_1/c", "defect": "Nb on a site of Hf next to Sr on a site of Hf", "symbol": "Nb_Hf–Sr_Hf(-1)", "charge": -1, "series": ["Core-level shifts of Nb in monoclinic HfO₂", "Core-level shifts of Sr in monoclinic HfO₂", "Core-level shifts of the host's atoms around a guest on a site of Hf next to Sr on a site of Hf in monoclinic HfO₂"], "method": "Every value is calculated by DFT, and not measured, in the plane-wave PAW program VASP 6.6.1. The cell has 144 sites, on a lattice from r²SCAN in our DFT code, with one mean-value k-point, a cutoff of 410 eV and the PAW files Hf_sv_GW, Nb_sv, O and Sr_sv. The start is the lowest state of this charge in an earlier search of many sites, shapes and spins, in r²SCAN and HSE06. Its relaxation is in the meta-GGA r²SCAN, as a closed shell. That state's bonds, charges and core levels are used to choose at most three atoms, within 5.5 Å of the defect. On that structure, r²SCAN, the screened hybrid HSE06 and the GGA PBEsol give each one's binding energy as the difference of two total energies (ΔSCF), without and with a whole core hole. Its electron leaves the cell, the valence electrons relax, and the atoms and the other core electrons are held. The hole has no spin, and there is no spin–orbit coupling. Such an energy holds a constant of the PAW file, so only its shift is given, from a reference in the same supercell. Our own code aligns each cell with the perfect one by its far atoms' core levels, and takes out the potential of a charged defect's images, as Kumagai and Oba's point charges (Phys. Rev. B 89, 195205) in the crystal's calculated static permittivity. Bader charges are from critic2, with the smooth valence density summed in the whole density's basins, so they can differ from all-electron ones. The warm-ups start from neutral atoms' density, which in a charged cell draws a harmless warning from VASP's mixer (BRMIX).", "definitions": "A positive shift is to a higher binding energy. It's that between two peaks of one sample, with one Fermi level, in the limit of few defects. A defect that moves the Fermi level also moves all the peaks together, which isn't counted. A charged defect's own potential is counted, with no screening by free carriers or by a nearby defect of the other sign. The initial-state part is from the Kohn–Sham core level in the ground state, and the screening part is the rest, which is negative where the electrons screen the hole better than at the reference. The final state is the one that an SCF with a closed shell reached, and there are no satellites, widths or intensities. Few atoms lie beside a dilute defect, so a shift doesn't show that its peak could be seen. A small v is a vacancy.", "lab_check": "This method missed its lab check, whose mark was a mean miss of 25%. On 36 shifts of a host's atom with one or two known bonds changed, r²SCAN's mean miss was 0.63 eV, or 56% of the measured shifts' mean size (59% in HSE06 and 52% in PBEsol). Of the 34 that were measured at 0.3 eV or more, it gave 33 the right sign and 1 almost no shift, but it gave the smaller shift of Si–H in silicon the wrong sign. All are lines of O, C, Si, Ge or As, so no metal's line was checked, and none was measured at a lone defect in a bulk crystal. They are of the same bond at a surface, at an interface or in a film, where its strain, screening and charge differ. Our shift was too large in 13 of the 14 where our defect was charged (mostly O–H), and too small in 15 of the 22 where it was neutral. On 6 shifts between two forms of a guest, mostly in heavily doped or implanted samples, r²SCAN's mean miss was 2.55 eV (89%), with every sign right. Most of that miss is from two shifts in SiO₂ between forms of opposite charge, which it made about 2.5 times too large.", "known_error": "In our tests in r²SCAN, a cell about twice as large moved 35 shifts at 16 charged defects by a mean 0.02 eV (1.5% of their mean size) and at most 0.08, and 12 shifts at 6 neutral ones by a mean 0.04 eV (6%) and at most 0.15, at a deep defect in silicon. A cutoff of 600 eV with harder PAW files for the light elements moved 20 shifts by a mean 0.01 eV (0.7%). Like atoms' core levels in the perfect cells differ by up to 0.04 eV, and mostly by under 0.01, so a shift of under 0.1 eV means little. Searching 61 defects again, with three times the random moves, found a lower state at 7 of their 183 stable charges (4%).", "lines": [{"line": "Nb 3d", "atom": "Nb1", "which": "the defect's own Nb", "neighbours_in_r²SCAN": "7 O at 1.87 to 2.29 Å", "Bader_charge_in_r²SCAN_e": 2.8, "against": "the line of Nb_Hf(+1) in the same crystal", "shift_eV": {"r²SCAN": -0.65, "HSE06": -0.67, "PBEsol": -0.63}, "agreement_between_methods": "The three methods agree on the sign. They span 0.04 eV, or 6% of their mean size.", "parts_in_r²SCAN_eV": {"initial_state": -0.7, "screening": 0.05}, "alignment_and_images_included_in_r²SCAN_eV": -0.41, "reference_sites_in_r²SCAN": [{"neighbours": "7 O at 1.93 to 2.24 Å", "Bader_charge_e": 2.83}]}, {"line": "Sr 3d", "atom": "Sr2", "which": "the defect's own Sr", "neighbours_in_r²SCAN": "7 O at 2.28 to 2.47 Å", "Bader_charge_in_r²SCAN_e": 1.58, "against": "the line of Sr_Hf(-2) in the same crystal", "shift_eV": {"r²SCAN": 0.37, "HSE06": 0.38, "PBEsol": 0.36}, "agreement_between_methods": "The three methods agree on the sign. They span 0.02 eV, or 5% of their mean size.", "parts_in_r²SCAN_eV": {"initial_state": 0.37, "screening": 0.0}, "alignment_and_images_included_in_r²SCAN_eV": 0.2, "reference_sites_in_r²SCAN": [{"neighbours": "7 O at 2.27 to 2.46 Å", "Bader_charge_e": 1.57}]}, {"line": "O 1s", "atom": "O3", "which": "the O whose bonds the defect changes most, or one of several such, which is on or near a site of its own, 1.9 Å from the nearest part of the defect", "neighbours_in_r²SCAN": "1 Nb at 1.87 Å, 1 Hf at 2.11 Å and 1 Sr at 2.47 Å", "Bader_charge_in_r²SCAN_e": -1.18, "against": "the line of O on the same kind of site in the perfect crystal", "shift_eV": {"r²SCAN": -0.07, "HSE06": -0.07, "PBEsol": -0.08}, "shift_from_the_mean_line_of_all_its_sites_eV": {"r²SCAN": -0.31, "HSE06": -0.33, "PBEsol": -0.32}, "agreement_between_methods": "The three methods agree that it's within 0.1 eV of zero. They span 0.01 eV.", "parts_in_r²SCAN_eV": {"initial_state": 0.28, "screening": -0.35}, "alignment_and_images_included_in_r²SCAN_eV": -0.22, "reference_sites_in_r²SCAN": [{"share": 0.5, "neighbours": "4 Hf at 2.14 to 2.25 Å", "Bader_charge_e": -1.35, "shift_from_the_mean_eV": 0.24}, {"is_this_atom's": true, "share": 0.5, "neighbours": "3 Hf at 2.04 to 2.14 Å", "Bader_charge_e": -1.29, "shift_from_the_mean_eV": -0.24}]}], "structure_in_r²SCAN": {"shape": "One Nb lies on a 7-fold site of Hf, with 7 O at 1.87 to 2.29 Å. One Sr lies on a 7-fold site of Hf, with 7 O at 2.28 to 2.47 Å. Those two atoms are 3.32 Å apart.", "largest_force_eV_per_Å": 0.02, "triplet_above_the_closed_shell_at_this_structure_and_k_point_eV": 3.82, "nearest_and_most_shifted_atoms": {"columns": "atom, x, y and z (Å from the defect's middle), Bader charge (e), and initial-state shift (eV; Hf 4f, Nb 3d, O 1s and Sr 3d) from its own site in the perfect crystal, or for one of the defect's own atoms from its reference", "rows": ["Nb1 1.202 0.188 1.132 +2.80 -0.70", "Sr2 -1.202 -0.188 -1.132 +1.58 +0.37", "O3 -0.320 -0.903 1.059 -1.18 +0.28", "O4 0.786 0.822 -0.639 -1.22 -0.07", "O5 0.078 1.648 1.785 -1.24 +0.40", "O6 1.916 -1.282 2.488 -1.32 +0.01", "O7 2.339 1.177 2.703 -1.33 +0.13", "O8 2.966 1.267 0.182 -1.33 -0.40", "O9 -0.031 -2.016 -1.830 -1.28 -0.91", "O10 2.324 -1.392 -0.083 -1.35 -0.18", "O11 -2.014 1.355 -2.660 -1.34 -0.64", "O12 -2.449 1.415 0.185 -1.33 -0.49", "O13 -2.884 -1.489 0.042 -1.35 -0.58", "O14 -2.457 -1.414 -2.847 -1.35 -0.66", "Hf15 0.813 2.326 3.715 +2.65 -0.07", "Hf16 -3.478 2.333 -1.527 +2.64 -0.22", "Hf17 1.685 -2.888 -1.543 +2.62 -0.44"]}, "references": {"Nb_Hf(+1)": "One Nb lies on a 7-fold site of Hf, with 7 O at 1.93 to 2.24 Å.", "Sr_Hf(-2)": "One Sr lies on a 7-fold site of Hf, with 7 O at 2.27 to 2.46 Å."}, "primitive_cell_Å": ["5.1136 0.0000 -0.0068", "0.0000 5.1816 0.0000", "-0.8647 0.0000 5.2237"], "supercell_matrix": [[-1, 2, -1], [1, 2, 1], [2, -1, -1]], "nearest_image_Å": 12.4}, "run_times": ["r²SCAN relaxation in VASP, with core levels and a triplet's single point, 3 runs (144 atoms): 909 to 2,908 s each on 16 vCPUs (AMD EPYC).", "r²SCAN relaxation of the perfect cell in VASP, with core levels and Bader charges (144 atoms): 341 s on 16 vCPUs (AMD EPYC).", "r²SCAN single point in VASP, and its Bader charges in critic2, 4 runs (144 atoms): 223 to 277 s each on 16 vCPUs (AMD EPYC, Intel Xeon).", "r²SCAN single points without a core hole and with each, in VASP, from a semilocal warm-up, 4 runs (144 atoms): 500 to 1,118 s each on 16 vCPUs (AMD EPYC, Intel Xeon).", "HSE06 single point without a core hole, in VASP, from a semilocal warm-up, 4 runs (144 atoms): 1,096 to 1,633 s each on 16 vCPUs (AMD EPYC, Intel Xeon).", "HSE06 single point with a core hole, in VASP, from a semilocal warm-up, 7 runs (144 atoms): 1,254 to 2,127 s each on 16 vCPUs (AMD EPYC, Intel Xeon).", "PBEsol single points without a core hole and with each, in VASP, from a semilocal warm-up, 4 runs (144 atoms): 265 to 549 s each on 16 vCPUs (AMD EPYC).", "PBEsol single point without a core hole, in VASP, from a semilocal warm-up (144 atoms): 222 s on 16 vCPUs (AMD EPYC)."]}